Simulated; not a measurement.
{"formula": "LaIr2GaGe", "space_group": "P4/nmm", "property": "optical response and colour of a metal", "method": {"name": "r²SCAN", "program": "dft", "known_error": "In our tests on 21 metals, its reflectance near 633 nm missed the measured one by 4 percentage points in the median, but by 19 to 28 in copper, TiN and AuAl₂, and in an earlier test by 38 in VN."}, "notes": ["The spectrum is that of independent particles, without local fields or spin–orbit coupling. The free electrons' damping isn't calculated, but taken as 0.1 eV. The transitions between bands are smeared by 0.1 eV, and their lifetimes, which would smooth peaks and dips, are left out.", "A reflectance is a flat surface's at normal incidence, and the colour is that of its mirror reflection in daylight. They and ε are means over polarisations. The film is free-standing and has that mean ε, and the sunlight is AM1.5G. The sphere is far smaller than the wavelength, and a value for a range is a mean over photon energy. The dip is the lowest clear local minimum from 390 to 750 nm, and its place is only rough.", "r²SCAN misplaces the f levels of La, so the transitions from or to them are unreliable.", "The lowest plasmon is taken as the first energy at which ε₁ rises through zero with an ε₂ under 2, or under 5 if that zero is sharp. The strongest peak of energy loss can lie far higher. Over 8 eV ε₁ often grazes zero, so the plasmon can be many eV wide, and another zero could have counted. Its energy hasn't been tested against measurement."], "structure": {"origin_choice": 2, "cell": {"a": 4.222, "c": 10.515}, "sites": [["La", "2c", 0.25, 0.25, 0.2517], ["Ir", "2a", 0.75, 0.25, 0], ["Ir", "2c", 0.25, 0.25, 0.6363], ["Ga", "2b", 0.75, 0.25, 0.5], ["Ge", "2c", 0.25, 0.25, 0.8738]], "relaxed_in": "r²SCAN", "starting_structure": "a guess, made by putting other elements into another crystal's structure, and relaxing or resizing it with learned potentials"}, "values": {"unscreened_plasma_energy_of_free_electrons_eV": 4.01, "least_unscreened_plasma_energy_over_polarisations_eV": 3.21, "polarisation_of_plasmon_and_onset": "across c", "lowest_plasmon_eV": 14.39, "interband_onset_eV": null, "reflectance_percent": {"450 nm": 49, "550 nm": 50, "633 nm": 45, "650 nm": 47}, "permittivity_at_633_nm": {"ε1": 4.5, "ε2": 15}, "dip_in_reflectance": {"wavelength_nm": 620, "reflectance_percent": 44}, "interband_ε2": {"0.5 eV": 47, "0.75 eV": 30, "1 eV": 20, "1.25 eV": 17, "1.5 eV": 23, "2 eV": 15, "3 eV": 15, "5 eV": 9.0}, "colour_CIELAB": {"L*": 75, "a*": -5, "b*": -1, "C*": 5}, "sunlight_absorbed_by_an_opaque_piece_percent": 46, "daylight_through_a_10_nm_film_percent": 24, "width_of_hyperbolic_range_eV": 0.0, "absorption_of_a_small_sphere_in_water_um2_per_um3": {"400 to 700 nm": 14, "700 to 1350 nm": 6.1}, "mean_interband_ε2_from_800_to_2500_nm": 25}, "ground_state": {"method": "r²SCAN", "program": "dft", "energy_above_hull_meV_per_atom": 0, "magnetic_order": "none"}, "notes_on_the_results": {"notes": ["The free electrons' plasma energy is 4.01 eV (4.3 across c and 3.2 along c). The plasmon is given for light polarised across c, where the crystal conducts best. That polarisation's ε₁ first rises through zero at 1.06 eV, but with an ε₂ of 9.7 that is too damped to count as a plasmon. The lowest zero that is sharp, or has little loss, is the plasmon at 14.39 eV.", "Up to 8 eV, the mean ε₂ of the transitions between bands has local peaks of 23 at 1.5 eV, 20 at 2.3 eV and 9.1 at 5.0 eV. For light polarised across c, the ε₂ of the transitions between bands is already over 1 at 0.3 eV, the lowest energy that is looked at, so no onset is given. A clear window, in which it stays under 1 just above the plasmon, is looked for only where the plasmon lies under 5 eV.", "At 633 nm, depending on the polarisation, it reflects 47% across c and 40% along c, a contrast of 7 points.", "Between 0.5 and 5 eV, a small sphere of it in water absorbs with its most prominent peak at 1.04 eV, where its cross-section for each volume is 8.2 μm² per μm³ and ε is −1.8 + 9.9i for the polarisation that absorbs most. By 5 eV that cross-section has risen further, to 49. The sphere's plasmon needs ε₁ near −3.5 and a small ε₂.", "From 1.07 eV to 1.91 eV, ε₁ is negative for one polarisation and positive for another, and that is the widest of several such stretches. But to count as hyperbolic it has to be larger in size than ε₂ in both, and no such range is 0.05 eV wide. Within that stretch it comes nearest at 1.12 eV, where ε is 4.1 + 9.6i across c and −11 + 29i along c."]}, "run_times": {"this_property": ["r²SCAN single point with independent-particle optics (10 atoms, 300 k-points, 75-point k-mesh for the optics, 175 bands, k·p interpolation between the k-points): 94 s on 4 vCPUs (AMD EPYC)."]}}